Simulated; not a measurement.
{"formula": "MoMnIrSi", "space_group": "F-43m", "property": "optical response and colour of a metal", "method": {"name": "r²SCAN", "program": "dft", "known_error": "In our tests on 21 metals, its reflectance near 633 nm missed the measured one by 4 percentage points in the median, but by 19 to 28 in copper, TiN and AuAl₂, and in an earlier test by 38 in VN."}, "notes": ["The spectrum is that of independent particles, without local fields or spin–orbit coupling. The free electrons' damping isn't calculated, but taken as 0.1 eV. The transitions between bands are smeared by 0.1 eV, and their lifetimes, which would smooth peaks and dips, are left out.", "A reflectance is a flat surface's at normal incidence, and the colour is that of its mirror reflection in daylight. They and ε are means over polarisations. The film is free-standing and has that mean ε, and the sunlight is AM1.5G. The sphere is far smaller than the wavelength, and a value for a range is a mean over photon energy. The dip is the lowest clear local minimum from 390 to 750 nm, and its place is only rough.", "These are the figures of the magnetic order that is given, and can change much with that order. The plasma energy and colour can be far off if the moments are false.", "The lowest plasmon is taken as the first energy at which ε₁ rises through zero with an ε₂ under 2, or under 5 if that zero is sharp. The strongest peak of energy loss can lie far higher. Over 8 eV ε₁ often grazes zero, so the plasmon can be many eV wide, and another zero could have counted. Its energy hasn't been tested against measurement.", "The remaining notes are on the crystal's structure and ground state.", "r²SCAN can give a metal moments that are too large, or that the real one lacks, and can choose the wrong order."], "values": {"unscreened_plasma_energy_of_free_electrons_eV": 2.86, "lowest_plasmon_eV": 20.22, "interband_onset_eV": null, "reflectance_percent": {"450 nm": 53, "550 nm": 57, "633 nm": 52, "650 nm": 52}, "permittivity_at_633_nm": {"ε1": 21, "ε2": 23}, "dip_in_reflectance": {"wavelength_nm": 420, "reflectance_percent": 50}, "interband_ε2": {"0.5 eV": 14, "0.75 eV": 10, "1 eV": 19, "1.25 eV": 15, "1.5 eV": 14, "2 eV": 24, "3 eV": 21, "5 eV": 13}, "colour_CIELAB": {"L*": 80, "a*": -5, "b*": 3, "C*": 6}, "sunlight_absorbed_by_an_opaque_piece_percent": 47, "daylight_through_a_10_nm_film_percent": 12, "absorption_of_a_small_sphere_in_water_um2_per_um3": {"400 to 700 nm": 7.6, "700 to 1350 nm": 2.1}, "mean_interband_ε2_from_800_to_2500_nm": 14}, "structure": {"cell": {"a": 5.986}, "sites": [["Mo", "4a", 0, 0, 0], ["Mn", "4c", 0.25, 0.25, 0.25], ["Ir", "4b", 0.5, 0.5, 0.5], ["Si", "4d", 0.75, 0.75, 0.75]], "relaxed_in": "r²SCAN", "starting_structure": "a calculated one from the Alexandria database"}, "ground_state": {"method": "r²SCAN", "program": "dft", "energy_above_hull_meV_per_atom": 96, "magnetic_order": "ferrimagnetic"}, "notes_on_the_results": {"notes": ["The mean ε₁ first rises through zero at 0.47 eV, but with an ε₂ of 21 that is too damped to count as a plasmon. The lowest zero that is sharp, or has little loss, is the plasmon at 20.22 eV.", "Up to 8 eV, the mean ε₂ of the transitions between bands has local peaks of 22 at 1.1 eV, 33 at 1.8 eV, 35 at 2.4 eV and 29 at 3.3 eV. It is already over 1 at 0.3 eV, the lowest energy that is looked at, so no onset is given. A clear window, in which it stays under 1 just above the plasmon, is looked for only where the plasmon lies under 5 eV.", "Between 0.5 and 5 eV, a small sphere of it in water absorbs with its most prominent peak at 2.84 eV, where its cross-section for each volume is 12 μm² per μm³ and ε is 5.6 + 21i. By 5 eV that cross-section has risen further, to 39. The sphere's plasmon needs ε₁ near −3.5 and a small ε₂."]}, "run_times": {"this_property": ["r²SCAN single point with independent-particle optics (4 atoms, 16×16×16 k-mesh, 60 bands, k·p interpolation between the k-points, spin-polarised): 96 s on 4 vCPUs (Intel Xeon)."]}}